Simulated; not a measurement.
{"formula": "LiMg3(PO4)(P2O7)", "space_group": "Pnma", "property": "band gap under pressure", "method": {"name": "r²SCAN, from cells of slightly less and more volume with the shape and atoms relaxed, at 0 K", "program": "dft", "known_error": "In our tests of r²SCAN on nine mostly stiff crystals without moments, the gap's dE/d ln V was on average 1.0 eV from the measured one and its dE/dP 7 meV per GPa, though a soft crystal's error per GPa can be many times that."}, "notes": ["The remaining notes are on the crystal's structure and ground state.", "The gap in r²SCAN is typically 20 to 30% too narrow, by our tests."], "values": {"gap_slope_with_pressure_meV_per_GPa": 59.6, "gap_slope_with_log_volume_eV": -5.39, "least_direct_gap_slope_with_log_volume_eV": -5.33, "hydrostatic_bulk_modulus_GPa": 90.5}, "structure": {"cell": {"a": 9.057, "b": 10.596, "c": 8.279}, "sites": [["Li", "4c", 0.1882, 0.25, 0.0233], ["Mg", "4a", 0, 0, 0], ["Mg", "8d", 0.0445, 0.0904, 0.3591], ["P", "4c", 0.3507, 0.25, 0.289], ["P", "8d", 0.2124, 0.1087, 0.7136], ["O", "4c", 0.1819, 0.25, 0.3083], ["O", "4c", 0.2607, 0.25, 0.6618], ["O", "4c", 0.391, 0.25, 0.1064], ["O", "8d", 0.076, 0.6319, 0.8563], ["O", "8d", 0.0997, 0.063, 0.5889], ["O", "8d", 0.1508, 0.1156, 0.8827], ["O", "8d", 0.1482, 0.5291, 0.2007]], "relaxed_in": "r²SCAN", "starting_structure": "a measured one from the Crystallography Open Database"}, "ground_state": {"method": "r²SCAN", "program": "dft", "energy_above_hull_meV_per_atom": 0, "band_gap_eV": 6.32, "magnetic_order": "none"}, "notes_on_the_results": {"notes": ["With 2% less and more volume (steps of 0.02 in ln V), and the shape and atoms relaxed, the pressure changes by +1.88 and −1.74 GPa, which is a bulk modulus of 90.5 GPa. Each 1% of volume changes a by 0.33%, b by 0.20% and c by 0.47%.", "The r²SCAN gap changes by +106 meV when squeezed and by −110 meV when stretched, so dE/d ln V is −5.39 eV and dE/dP is 59.6 meV per GPa.", "The least direct gap changes by +106 meV when squeezed and by −107 meV when stretched, so its dE/d ln V is −5.33 eV and its dE/dP is 58.8 meV per GPa."]}, "run_times": {"this_property": ["r²SCAN relaxation in a fixed cell, 6 runs (72 atoms, 54 k-points): from 27 s (5 steps) to 2.5 min (4 steps) on 16 vCPUs, summing to 7.4 min.", "r²SCAN single point with band energies, 3 runs (72 atoms, 3×3×3 k-mesh): from 40 s (bands at 19 k-points) to 50 s (bands at 42 k-points) on 16 vCPUs (Intel Xeon), summing to 2.3 min.", "Together these used 2.6 vCPU-hours."]}}